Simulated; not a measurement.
{"material": "amorphous SiO₂/largely crystalline HfO₂ with an oxide layer of 50% Al and 50% Ce, at 10.9×10¹⁴ cations/cm²", "family": "thinner and thicker dipole layers between amorphous silica and largely crystalline hafnia", "design": {"dopant": "Al", "codopant": "Ce", "share": 50, "cations": 12}, "added_cations_1e14_per_cm2": {"Al": 5.44, "Ce": 5.44}, "method": "Learned potentials made this structure. NEP89 quenched the two films, and PET-MAD relaxed them, and then, with every mass set to 25 u, melted the middle of the stack at 5000 K, held it at 3200 K for 4.5 ps, cooled it to 1400 K in 9 ps and then to 100 K, and relaxed it. r²SCAN at 500 eV (PAW, Γ point, dipole correction) then relaxed it for up to 12 steps, towards 0.12 eV/Å. Atoms tagged 0 stayed where the potentials put them, and those tagged 2 moved as one body. The undoped stacks' and crystalline oxides' values were calculated beforehand in the DFT code, with the same PAW files. A threshold shift is the vacuum step of a blank, which is the same stack with a layer of HfO₂, less this stack's. The blank's layer has as many cations as this one. What HSE06 adds to the blank is taken from a blank with eight. No cell was tested for whether bonds still join the silica to the hafnia.", "check_against_measurements": "At this dose the method failed its check. With La, Al and Y, mean shifts from the blank were 0.37 V off, where predicting no shift gives 0.29, though the three came out in the measured order. From the stack with no layer, which wasn't the check's zero, they were 0.20 V off. The measured values were interpolated or scaled from other doses, and the other elements and quantities are unchecked at this one. Measured with Al alone, in other stacks: +40 mV for each 10¹⁴/cm² (Suarez-Segovia et al., IEEE Electron Device Letters), and +0.12 V for 0.56 nm of its oxide (Zheng et al., IEEE Transactions on Electron Devices, 2022). No measured shift was compared for Ce.", "limits": "There is no silicon channel, gate metal or fixed charge, and the layer was put at the interface by hand. The potentials have no explicit long-range electrostatics. PET-MAD's energies favour large dipoles more than r²SCAN's do, so it probably exaggerates differences between layers. The slab's free faces can set its gap. The melt's height is fixed by an assumed volume for each oxide, which the added thickness mostly repeats.", "note": "This is one small glass. Its step scatters from glass to glass by 0.6 to 1.2 V, depending on the layer, so only the mean of many is a prediction. A state's shares are as the DFT code divides it among the atoms, and another division would give other shares.", "zero_of_the_shifts": "The blank only adds HfO₂ to HfO₂, which should shift nothing, yet its vacuum step lies 0.41 ± 0.05 V from that of the stack with no layer, for an unknown cause. So the zero of these shifts is unsure by about that much, and those from the blank were mostly more negative than the measured ones.", "threshold_shift_of_all_cells_V": {"mean": -0.475, "standard_error": 0.065, "cells": 122, "mean_from_the_stack_with_no_layer": -0.058}, "r2SCAN": {"vacuum_step_hafnia_less_silica_eV": -0.878, "slab_gap_eV": 0.97, "highest_filled_state_shares": {"Si": 0.0, "O": 0.84, "Hf": 0.02, "Al": 0.01, "Ce": 0.13}, "lowest_empty_state_shares": {"Si": 0.0, "O": 0.04, "Hf": 0.0, "Al": 0.0, "Ce": 0.96}, "threshold_shift_V": -0.884, "largest_force_left_eV_per_angstrom": 0.102, "dopants": {"Al": {"effective_coordination_number": 4.15, "oxygen_bond_angstrom": 1.798, "share_of_its_oxygens_on_Si": 0.42, "share_of_its_oxygens_on_Hf": 0.32}, "Ce": {"effective_coordination_number": 5.13, "oxygen_bond_angstrom": 2.26, "share_of_its_oxygens_on_Si": 0.31, "share_of_its_oxygens_on_Hf": 0.56}}, "Si_O_Si_bridges": 42, "oxygens_on_one_Si": 13, "O_O_bonds": 0}, "structure_from_the_learned_potentials": {"cell_angstrom": [10.5, 10.5, 30.0], "elements": "Si O O Si O O O O O O O O O O Si O O O O Si O Si O Si O O O Si O O Si O Si Si O O O O O Si O O Si Si Si Si Si O O O O O O Si Si O O O Si Si Si Si O O O O O O Si Si O O O O Hf O O Hf Hf O O Hf O O O O O Hf Hf O O Hf Hf O O Hf O O O O O Hf O O O Hf Hf Hf O O Hf O O O Hf O O O O O O O O Hf O Hf Hf Hf Hf O O O O O O O O Hf Hf Hf Hf O O O O Al O O O Al O Ce Ce O O O O O Ce O O O Al Ce O Al Al Ce O Al O O Ce O O O O", "tags": "100111110011010010000000101011011001100100010100000110010011110011111001221221222221111112221121211121212221121212221122112211212111221212221111111111111111111111111111111111111", "positions_angstrom": [[5.305, 4.877, 9.686], [6.033, 1.217, 6.199], [3.886, 8.082, 8.515], [5.97, 1.895, 13.03], [2.342, 1.994, 12.802], [9.969, 4.201, 12.505], [10.205, 0.91, 9.503], [3.91, 4.552, 10.426], [4.447, 2.524, 7.925], [1.002, 2.716, 5.162], [4.721, 2.42, 11.919], [8.403, 2.337, 11.185], [8.086, 0.843, 7.885], [1.41, 7.879, 9.626], [3.244, 1.565, 8.455], [6.092, 9.52, 7.731], [7.549, 1.482, 13.717], [9.304, 9.105, 7.934], [6.905, 5.936, 5.927], [1.547, 9.244, 5.766], [5.449, 5.414, 8.178], [9.769, 4.477, 8.395], [0.288, 3.91, 7.294], [2.596, 6.413, 5.889], [6.013, 0.339, 12.395], [10.462, 9.365, 5.487], [8.37, 10.236, 10.348], [6.982, 0.121, 6.901], [7.991, 6.818, 17.284], [6.292, 3.541, 9.79], [2.14, 1.703, 5.777], [5.859, 5.881, 10.877], [2.393, 7.032, 13.537], [4.805, 9.402, 8.702], [7.857, 9.764, 5.833], [8.749, 3.277, 8.817], [2.399, 7.295, 11.945], [8.753, 5.523, 7.704], [1.642, 5.239, 5.291], [3.317, 1.619, 11.564], [5.622, 3.816, 6.026], [9.032, 7.354, 5.87], [8.516, 5.862, 6.14], [9.335, 0.959, 10.915], [4.952, 2.414, 6.375], [10.399, 9.948, 13.107], [9.152, 8.893, 6.298], [4.192, 6.049, 5.869], [2.104, 0.169, 5.225], [2.278, 7.878, 5.184], [9.487, 4.816, 5.279], [2.866, 1.874, 10.006], [0.466, 9.106, 11.826], [5.515, 5.344, 6.542], [2.284, 7.912, 8.266], [5.431, 9.534, 10.152], [2.138, 6.531, 7.444], [2.01, 1.713, 7.413], [9.032, 10.433, 8.832], [1.015, 7.74, 11.184], [9.859, 5.153, 11.182], [7.842, 3.521, 10.114], [3.814, 0.082, 8.293], [1.738, 9.137, 7.369], [0.101, 4.85, 9.741], [0.885, 7.244, 14.108], [9.107, 3.449, 14.699], [3.556, 10.497, 11.7], [5.025, 9.775, 11.686], [0.465, 4.179, 5.704], [3.65, 2.209, 5.427], [5.064, 8.372, 12.417], [7.284, 10.154, 24.772], [2.036, 3.143, 24.789], [7.351, 8.556, 20.755], [2.037, 10.148, 24.777], [4.48, 6.64, 24.838], [2.13, 8.236, 20.66], [5.909, 3.143, 23.298], [9.724, 3.147, 24.835], [7.284, 3.15, 24.765], [0.664, 10.148, 23.305], [9.726, 6.65, 24.829], [4.488, 4.2, 16.267], [0.457, 1.414, 19.357], [8.86, 8.241, 19.461], [4.889, 7.09, 17.216], [10.017, 3.354, 19.382], [7.288, 4.71, 20.685], [2.036, 6.65, 24.788], [4.48, 3.138, 24.833], [0.666, 3.15, 23.314], [2.177, 5.005, 20.561], [5.641, 10.06, 17.383], [10.049, 4.898, 23.02], [3.832, 10.255, 17.977], [2.072, 8.396, 22.825], [1.155, 10.13, 21.15], [6.139, 10.166, 21.168], [3.567, 8.626, 19.236], [7.321, 8.398, 22.82], [3.909, 6.008, 15.931], [10.047, 8.399, 23.014], [0.923, 6.639, 21.155], [2.076, 4.9, 22.832], [8.579, 8.398, 24.402], [3.328, 1.391, 24.41], [7.33, 1.279, 20.621], [3.473, 6.647, 20.854], [7.322, 4.906, 22.816], [1.978, 1.579, 20.716], [4.479, 10.14, 24.836], [0.857, 8.514, 19.139], [9.725, 10.148, 24.828], [8.575, 1.398, 24.399], [7.319, 1.399, 22.814], [8.558, 2.921, 20.693], [6.411, 6.64, 21.158], [10.048, 1.401, 23.015], [4.793, 1.391, 23.014], [6.237, 8.212, 19.168], [9.045, 2.694, 17.701], [4.798, 4.894, 23.023], [3.328, 8.39, 24.411], [6.066, 3.073, 21.152], [4.826, 6.747, 19.283], [8.576, 4.898, 24.402], [10.016, 10.013, 19.649], [5.91, 10.144, 23.303], [3.427, 1.009, 19.479], [8.77, 10.19, 21.191], [3.251, 3.243, 20.702], [2.072, 1.403, 22.826], [4.796, 8.392, 23.02], [6.686, 3.484, 12.854], [7.286, 6.649, 24.781], [2.471, 9.952, 16.528], [0.667, 6.649, 23.311], [5.915, 6.644, 23.308], [3.331, 4.891, 24.416], [1.295, 8.444, 15.801], [0.869, 4.792, 18.999], [0.797, 3.264, 21.159], [1.95, 6.557, 16.403], [4.976, 1.936, 14.381], [8.533, 3.68, 16.331], [6.936, 2.844, 16.414], [6.449, 9.04, 14.815], [3.382, 7.955, 14.498], [7.674, 1.437, 17.531], [8.864, 5.155, 19.538], [4.626, 3.195, 18.994], [9.972, 6.683, 18.225], [6.391, 1.887, 18.839], [6.003, 4.972, 19.181], [3.483, 5.103, 18.881], [1.034, 10.081, 14.28], [2.798, 5.472, 13.849], [7.123, 8.619, 17.137], [10.142, 8.374, 16.743], [8.312, 0.384, 18.867], [9.724, 5.044, 16.492], [5.25, 2.663, 15.961], [4.848, 4.948, 12.425], [8.288, 4.932, 10.789], [5.255, 8.022, 14.077], [8.458, 3.012, 13.133], [2.54, 1.336, 14.888], [1.495, 3.02, 15.396], [7.685, 10.352, 14.523], [10.098, 0.902, 12.324], [10.346, 6.655, 11.484], [0.512, 4.784, 14.807], [9.013, 9.514, 13.743], [5.317, 6.267, 14.326], [7.962, 0.231, 16.227], [4.069, 1.695, 16.898]]}, "structure_after_r2SCAN": {"cell_angstrom": [10.5, 10.5, 30.0], "elements": "Si O O Si O O O O O O O O O O Si O O O O Si O Si O Si O O O Si O O Si O Si Si O O O O O Si O O Si Si Si Si Si O O O O O O Si Si O O O Si Si Si Si O O O O O O Si Si O O O O Hf O O Hf Hf O O Hf O O O O O Hf Hf O O Hf Hf O O Hf O O O O O Hf O O O Hf Hf Hf O O Hf O O O Hf O O O O O O O O Hf O Hf Hf Hf Hf O O O O O O O O Hf Hf Hf Hf O O O O Al O O O Al O Ce Ce O O O O O Ce O O O Al Ce O Al Al Ce O Al O O Ce O O O O", "tags": "100111110011010010000000101011011001100100010100000110010011110011111001221221222221111112221121211121212221121212221122112211212111221212221111111111111111111111111111111111111", "positions_angstrom": [[5.328, 4.863, 9.682], [6.033, 1.217, 6.199], [3.886, 8.082, 8.515], [6.027, 1.834, 12.992], [2.403, 2.004, 12.81], [9.991, 4.182, 12.484], [10.218, 0.904, 9.487], [3.929, 4.524, 10.413], [4.447, 2.524, 7.925], [1.002, 2.716, 5.162], [4.778, 2.361, 11.876], [8.435, 2.324, 11.169], [8.086, 0.843, 7.885], [1.4, 7.868, 9.615], [3.244, 1.565, 8.455], [6.092, 9.52, 7.731], [7.601, 1.42, 13.656], [9.304, 9.105, 7.934], [6.905, 5.936, 5.927], [1.547, 9.244, 5.766], [5.449, 5.414, 8.178], [9.769, 4.477, 8.395], [0.288, 3.91, 7.294], [2.596, 6.413, 5.889], [6.046, 0.273, 12.384], [10.462, 9.365, 5.487], [8.388, 10.227, 10.351], [6.982, 0.121, 6.901], [8.07, 6.729, 17.24], [6.309, 3.524, 9.783], [2.14, 1.703, 5.777], [5.872, 5.841, 10.895], [2.43, 6.984, 13.504], [4.805, 9.402, 8.702], [7.857, 9.764, 5.833], [8.756, 3.271, 8.806], [2.418, 7.267, 11.917], [8.753, 5.523, 7.704], [1.642, 5.239, 5.291], [3.347, 1.591, 11.561], [5.622, 3.816, 6.026], [9.032, 7.354, 5.87], [8.516, 5.862, 6.14], [9.362, 0.944, 10.902], [4.952, 2.414, 6.375], [10.443, 9.934, 13.081], [9.152, 8.893, 6.298], [4.192, 6.049, 5.869], [2.104, 0.169, 5.225], [2.278, 7.878, 5.184], [9.487, 4.816, 5.279], [2.875, 1.854, 10.015], [0.509, 9.104, 11.798], [5.515, 5.344, 6.542], [2.284, 7.912, 8.266], [5.44, 9.526, 10.146], [2.138, 6.531, 7.444], [2.01, 1.713, 7.413], [9.033, 10.43, 8.829], [1.03, 7.722, 11.173], [9.875, 5.145, 11.172], [7.861, 3.511, 10.109], [3.814, 0.082, 8.293], [1.738, 9.137, 7.369], [0.112, 4.84, 9.735], [0.925, 7.196, 14.077], [9.163, 3.361, 14.661], [3.573, 10.47, 11.722], [5.035, 9.732, 11.679], [0.465, 4.179, 5.704], [3.65, 2.209, 5.427], [5.074, 8.322, 12.393], [7.334, 10.114, 24.694], [2.086, 3.103, 24.712], [7.397, 8.52, 20.681], [2.086, 10.108, 24.7], [4.53, 6.6, 24.761], [2.18, 8.192, 20.591], [5.959, 3.103, 23.22], [9.774, 3.107, 24.758], [7.334, 3.11, 24.688], [0.714, 10.108, 23.228], [9.775, 6.61, 24.752], [4.518, 4.141, 16.172], [0.512, 1.366, 19.273], [8.901, 8.216, 19.375], [4.954, 7.031, 17.156], [10.071, 3.295, 19.338], [7.342, 4.667, 20.621], [2.086, 6.61, 24.71], [4.53, 3.098, 24.756], [0.716, 3.109, 23.237], [2.226, 4.968, 20.49], [5.691, 10.036, 17.323], [10.099, 4.858, 22.942], [3.9, 10.192, 17.928], [2.122, 8.356, 22.748], [1.208, 10.088, 21.067], [6.184, 10.125, 21.081], [3.629, 8.589, 19.176], [7.371, 8.357, 22.743], [3.945, 5.963, 15.916], [10.097, 8.359, 22.936], [0.967, 6.598, 21.061], [2.125, 4.86, 22.755], [8.629, 8.358, 24.325], [3.378, 1.35, 24.333], [7.378, 1.231, 20.548], [3.526, 6.604, 20.785], [7.372, 4.866, 22.739], [2.032, 1.532, 20.639], [4.529, 10.1, 24.758], [0.916, 8.467, 19.063], [9.775, 10.108, 24.751], [8.625, 1.358, 24.322], [7.369, 1.359, 22.736], [8.602, 2.873, 20.629], [6.451, 6.603, 21.072], [10.098, 1.361, 22.938], [4.842, 1.351, 22.937], [6.289, 8.178, 19.092], [9.082, 2.638, 17.652], [4.848, 4.854, 22.946], [3.378, 8.35, 24.334], [6.106, 3.037, 21.062], [4.898, 6.706, 19.236], [8.626, 4.858, 24.325], [10.069, 9.969, 19.581], [5.96, 10.104, 23.226], [3.474, 0.996, 19.379], [8.829, 10.158, 21.122], [3.298, 3.202, 20.638], [2.122, 1.363, 22.748], [4.846, 8.352, 22.943], [6.726, 3.435, 12.841], [7.336, 6.609, 24.704], [2.531, 9.898, 16.464], [0.716, 6.609, 23.234], [5.965, 6.604, 23.231], [3.381, 4.851, 24.338], [1.319, 8.404, 15.774], [0.919, 4.735, 18.926], [0.843, 3.215, 21.078], [1.991, 6.536, 16.374], [5.029, 1.876, 14.332], [8.58, 3.615, 16.288], [6.973, 2.804, 16.355], [6.51, 8.962, 14.772], [3.44, 7.883, 14.464], [7.707, 1.377, 17.47], [8.928, 5.106, 19.5], [4.687, 3.173, 18.962], [10.027, 6.626, 18.204], [6.44, 1.844, 18.766], [6.072, 4.935, 19.107], [3.541, 5.069, 18.804], [1.078, 10.053, 14.252], [2.821, 5.417, 13.788], [7.253, 8.59, 17.109], [10.167, 8.352, 16.694], [8.346, 0.317, 18.794], [9.788, 4.968, 16.414], [5.296, 2.615, 15.9], [4.862, 4.849, 12.425], [8.304, 4.921, 10.785], [5.312, 7.952, 14.04], [8.498, 2.951, 13.098], [2.608, 1.288, 14.904], [1.568, 3.007, 15.379], [7.72, 10.288, 14.47], [10.132, 0.895, 12.312], [10.355, 6.645, 11.483], [0.531, 4.721, 14.739], [9.058, 9.467, 13.694], [5.346, 6.193, 14.27], [8.019, 0.204, 16.152], [4.058, 1.632, 16.756]]}, "run_times": ["melt and quench of 2 cells with the learned potential PET-MAD, 64 runs (177 atoms): 2,208 to 4,843 s each on 4 vCPUs (AMD EPYC, Intel Xeon).", "r²SCAN relaxation, 127 runs (177 atoms): 506 to 12,526 s each on 16 vCPUs (AMD EPYC, Intel Xeon).", "HSE06 single point, 4 runs (177 atoms): 598 to 713 s each on 16 vCPUs (AMD EPYC).", "r²SCAN relaxation, with no result as it passed its time limit: 21,604 s on 16 vCPUs (AMD EPYC)."]}